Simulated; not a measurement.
{"material": "amorphous Y₀.₆Ga₀.₄O₁.₅ on monolayer MoTe₂", "family": "amorphous insulators on monolayer channels", "design": {"channel": "MoTe2", "host": "Y", "guest": "Ga", "share": 0.4, "nitrogen": 0}, "what": "one periodic stack of amorphous Y₀.₆Ga₀.₄O₁.₅ and monolayer MoTe₂, with two interfaces", "formula": "Ga23Mo12Y35H8O91Te24", "method": "A stack is periodic, with one perfect trigonal prismatic sheet of 12 formula units between the two faces of a film of the insulator. The film was melted and quenched alone by the learned potential PET-MAD, with every mass set to 25 u, and four hydrogens on each face, which extra anions balance (two H₂O in an oxide). Restraints kept it within 21 Å, the anions apart, and each hydrogen on an anion near its face. That potential, with D3's dispersion, laid the sheet on the film and set the stack's height. Then r²SCAN+rVV10 relaxed its atoms for up to about eight steps at Γ, and r²SCAN at one other k-point lined up the sheet and the film's middle by the potentials at their atoms. The insulator's edges are medians over 6 cells of the glass alone, which PET-MAD quenched and r²SCAN relaxed. They are from PBE0 with 1/ε∞ of exact exchange, in one snapshot of PET-MAD's zero-point and 300 K vibrations. The sheet is cut from the 2H crystal, as r²SCAN+rVV10 relaxes that. Its edges are the free sheet's in HSE06, each moved as spin–orbit coupling moves r²SCAN's. The code is our DFT code, but for the crystal, the spin–orbit shifts and the glass's ε∞, which are VASP's.", "check_against_measurements": {"summary": "This method failed its check, against 20 barriers for holes by photoemission on MoS₂ and WS₂ of one or more layers. A change of insulator was 1.31 eV off (root mean square), where 0.5 was allowed and predicting no change gives 1.28. The values were 1.0 eV off, and the worst, one each of TiO₂ and ZnO, 2.5 eV. Three changes of channel on silica were 0.95 eV off, against 0.57. Six conduction edges by internal photoemission were from 0.4 eV too low to 1.4 eV too high. These figures are from before hydrogen was tethered to the anions in the melt. The channel's gap, which the barrier for electrons subtracts, is unchecked, as are the density, the permittivity and the bonds.", "properties": {}}, "caveats": ["The barriers rest on the dipoles of the film's faces, which the potential and the assumed amount of hydrogen set, and the standard errors leave that out. The potential feels no long-range field, and nothing keeps a film unpolarised. So a stack's barriers are for the film's middle, between faces whose own can differ by 2 eV. An insulator that is grown on a sheet may meet it quite differently, and its screening of the sheet's gap isn't included.", "A stack has a gap if r²SCAN gives it over 0.3 eV at its one k-point. The others are averaged in, and the mean is unsound if they are the majority.", "By our own rule, a cell is partly crystallised if its cations' strongest Bragg peak is over half a perfect crystal's. Glassy ones have 0.15 to 0.4 of it, and some lie between.", "The hybrid's gaps of these glasses can miss those of real films by about 2 eV either way. Silica's is 9.9 eV against a measured 8.9 (Afanas'ev and Stesmans, 2000).", "The quick quench leaves defects in some films, such as molecules of water, or silicon with under four anions."], "this_stack": {"electron_barrier_ev": 1.606, "hole_barrier_ev": 2.502, "r2scan_gap_at_one_k_point_ev": 1.484}, "mean_of_all_stacks": {"electron_barrier_ev": 1.876, "hole_barrier_ev": 2.233, "percent_with_a_gap": 100.0}, "partly_crystallised": false, "strongest_bragg_peak_of_the_cations": 0.194, "closest_pair_across_without_hydrogen": {"atoms": "Te–O", "angstrom": 2.86}, "hydrogens_on_no_anion": 0, "oxygens_with_two_or_more_hydrogens": 0, "quench_ps": 15.0, "structure_from_learned_potential": {"lattice_angstrom": [[12.271, 0.0, 0.0], [-6.135, 10.627, 0.0], [0.0, 0.0, 24.645]], "sites_fractional": [["Mo", 0.2029, 0.6602, 0.0736], ["Te", 0.8712, 0.3311, 0.0017], ["Te", 0.8712, 0.3284, 0.1476], ["Mo", 0.3712, 0.9961, 0.0731], ["Te", 0.0359, 0.6594, 0.0014], ["Te", 0.0392, 0.6633, 0.148], ["Mo", 0.2035, 0.1621, 0.0731], ["Te", 0.8698, 0.8272, 0.0011], ["Te", 0.8721, 0.8285, 0.1464], ["Mo", 0.3675, 0.493, 0.0722], ["Te", 0.0361, 0.1613, 0.0005], ["Te", 0.0372, 0.1617, 0.1464], ["Mo", 0.5372, 0.8297, 0.0738], ["Te", 0.2014, 0.4932, 0.9997], ["Te", 0.2038, 0.4945, 0.1464], ["Mo", 0.5374, 0.3289, 0.0743], ["Te", 0.203, 0.9942, 0.0003], ["Te", 0.2049, 0.9964, 0.1459], ["Mo", 0.7045, 0.6606, 0.0749], ["Te", 0.3712, 0.3279, 0.0001], ["Te", 0.3695, 0.3291, 0.1457], ["Mo", 0.8705, 0.9952, 0.0736], ["Te", 0.5381, 0.6621, 0.0015], ["Te", 0.5333, 0.6584, 0.1454], ["Mo", 0.7042, 0.1643, 0.0737], ["Te", 0.3698, 0.8274, 0.0007], ["Te", 0.3688, 0.8284, 0.1457], ["Mo", 0.8723, 0.4966, 0.0764], ["Te", 0.5388, 0.1631, 0.0007], ["Te", 0.5366, 0.1625, 0.1466], ["Mo", 0.0379, 0.8277, 0.0738], ["Te", 0.7079, 0.4952, 0.0037], ["Te", 0.7022, 0.4938, 0.1488], ["Mo", 0.0372, 0.3285, 0.0737], ["Te", 0.7043, 0.9966, 0.0008], ["Te", 0.7043, 0.9989, 0.1453], ["O", 0.7847, 0.0039, 0.7676], ["O", 0.1929, 0.6021, 0.2916], ["O", 0.5093, 0.2412, 0.551], ["Y", 0.9592, 0.0186, 0.8043], ["Y", 0.5157, 0.1044, 0.8208], ["O", 0.831, 0.2758, 0.7139], ["O", 0.5035, 0.3026, 0.2436], ["Ga", 0.7614, 0.7342, 0.6216], ["O", 0.3724, 0.2194, 0.6488], ["Ga", 0.7358, 0.0968, 0.727], ["O", 0.1141, 0.0775, 0.7393], ["O", 0.7601, 0.8737, 0.5899], ["O", 0.3626, 0.7873, 0.4038], ["O", 0.9901, 0.2643, 0.4169], ["O", 0.0925, 0.4327, 0.5444], ["O", 0.3175, 0.4692, 0.6572], ["Y", 0.6773, 0.6757, 0.878], ["Y", 0.5303, 0.0119, 0.4166], ["Y", 0.9905, 0.641, 0.668], ["Y", 0.699, 0.7822, 0.7597], ["O", 0.1042, 0.5277, 0.6829], ["O", 0.4227, 0.6168, 0.4949], ["O", 0.9558, 0.5392, 0.5842], ["Ga", 0.3422, 0.2285, 0.5727], ["Y", 0.5829, 0.8542, 0.6349], ["O", 0.5996, 0.2261, 0.6465], ["O", 0.3629, 0.3605, 0.8499], ["Ga", 0.904, 0.8193, 0.468], ["Ga", 0.5043, 0.3554, 0.8613], ["O", 0.5575, 0.4693, 0.7083], ["Ga", 0.8425, 0.8963, 0.3536], ["Y", 0.0712, 0.9019, 0.5751], ["Y", 0.0948, 0.7351, 0.4289], ["O", 0.7825, 0.4657, 0.6722], ["Ga", 0.2748, 0.5804, 0.6916], ["O", 0.2715, 0.4885, 0.3833], ["O", 0.2215, 0.7493, 0.7896], ["O", 0.6655, 0.8038, 0.3548], ["O", 0.2204, 0.3442, 0.4771], ["Y", 0.7129, 0.5546, 0.3738], ["Ga", 0.9189, 0.3148, 0.5355], ["O", 0.8969, 0.4054, 0.4811], ["O", 0.4374, 0.6784, 0.3102], ["Y", 0.1288, 0.4665, 0.4465], ["Y", 0.2599, 0.1652, 0.8073], ["O", 0.5605, 0.3008, 0.8024], ["O", 0.1516, 0.7614, 0.6036], ["O", 0.0336, 0.5396, 0.3912], ["O", 0.4073, 0.1689, 0.8793], ["Y", 0.2805, 0.4475, 0.5615], ["O", 0.1501, 0.8693, 0.6991], ["O", 0.4455, 0.4136, 0.5639], ["O", 0.3509, 0.5651, 0.757], ["O", 0.0559, 0.399, 0.7809], ["O", 0.7351, 0.6335, 0.7982], ["O", 0.6931, 0.1153, 0.3644], ["O", 0.7097, 0.2005, 0.2583], ["Y", 0.0554, 0.1475, 0.4695], ["Y", 0.4876, 0.6915, 0.4042], ["O", 0.6232, 0.485, 0.897], ["Y", 0.7432, 0.9246, 0.503], ["O", 0.5044, 0.9211, 0.2709], ["O", 0.6768, 0.8339, 0.2469], ["O", 0.9671, 0.6768, 0.8671], ["Y", 0.5785, 0.1049, 0.5636], ["O", 0.093, 0.9494, 0.2867], ["Y", 0.851, 0.5554, 0.5162], ["O", 0.2227, 0.5681, 0.8572], ["O", 0.432, 0.9645, 0.6253], ["O", 0.7286, 0.0363, 0.6576], ["O", 0.9483, 0.6071, 0.2862], ["O", 0.1518, 0.8154, 0.3439], ["O", 0.1569, 0.1718, 0.3867], ["O", 0.8853, 0.6724, 0.4248], ["Ga", 0.0094, 0.3589, 0.7113], ["Y", 0.5594, 0.2223, 0.3082], ["O", 0.5782, 0.9183, 0.5536], ["O", 0.7935, 0.2549, 0.5869], ["O", 0.4662, 0.921, 0.8605], ["O", 0.1069, 0.1871, 0.84], ["Y", 0.3955, 0.7838, 0.5046], ["O", 0.9693, 0.9649, 0.5198], ["O", 0.1974, 0.2466, 0.5812], ["O", 0.9533, 0.3487, 0.3148], ["O", 0.8984, 0.8473, 0.7444], ["O", 0.1755, 0.6588, 0.4891], ["O", 0.8469, 0.843, 0.8496], ["Ga", 0.5957, 0.6983, 0.2939], ["O", 0.5806, 0.0768, 0.7442], ["Y", 0.7114, 0.0328, 0.2908], ["O", 0.4168, 0.9792, 0.4963], ["O", 0.6427, 0.1893, 0.4677], ["Y", 0.9074, 0.0841, 0.6122], ["O", 0.7326, 0.7457, 0.486], ["O", 0.9469, 0.634, 0.7574], ["Ga", 0.924, 0.7541, 0.8069], ["Y", 0.213, 0.3958, 0.8231], ["Ga", 0.7721, 0.3153, 0.652], ["O", 0.9027, 0.9472, 0.4224], ["Y", 0.3787, 0.7223, 0.8191], ["Y", 0.7282, 0.4699, 0.7627], ["O", 0.8533, 0.7621, 0.3253], ["O", 0.3992, 0.2056, 0.4497], ["O", 0.3999, 0.2635, 0.341], ["Ga", 0.1214, 0.6046, 0.5611], ["Y", 0.3423, 0.3495, 0.4089], ["Y", 0.5753, 0.5634, 0.5054], ["O", 0.2989, 0.6692, 0.5825], ["Ga", 0.2864, 0.5272, 0.3091], ["O", 0.9967, 0.7582, 0.5108], ["O", 0.7008, 0.3731, 0.3606], ["O", 0.3795, 0.7533, 0.6839], ["O", 0.834, 0.4263, 0.8287], ["O", 0.8999, 0.1501, 0.5258], ["O", 0.4142, 0.0297, 0.3471], ["O", 0.3448, 0.0426, 0.7727], ["Y", 0.2411, 0.0488, 0.3578], ["O", 0.5627, 0.7234, 0.828], ["Y", 0.0475, 0.5667, 0.8176], ["Ga", 0.0024, 0.7693, 0.3056], ["O", 0.8948, 0.046, 0.3141], ["O", 0.0916, 0.9087, 0.8158], ["O", 0.923, 0.7706, 0.6389], ["Ga", 0.5627, 0.2821, 0.4785], ["O", 0.0404, 0.0216, 0.6377], ["Ga", 0.4116, 0.4666, 0.7211], ["O", 0.6477, 0.7316, 0.6743], ["Ga", 0.1966, 0.879, 0.7726], ["O", 0.6654, 0.4523, 0.4739], ["Ga", 0.3138, 0.0456, 0.4836], ["Y", 0.3255, 0.8085, 0.321], ["Ga", 0.3051, 0.7997, 0.6296], ["Ga", 0.0243, 0.5241, 0.3153], ["O", 0.577, 0.542, 0.2985], ["O", 0.7064, 0.5864, 0.5798], ["O", 0.2519, 0.062, 0.5482], ["O", 0.281, 0.3833, 0.2841], ["Y", 0.8249, 0.3087, 0.3994], ["Y", 0.4327, 0.0897, 0.6881], ["Y", 0.5784, 0.4022, 0.6289], ["Y", 0.0463, 0.2361, 0.3367], ["Ga", 0.434, 0.3777, 0.2824], ["O", 0.2853, 0.3177, 0.7487], ["Y", 0.1883, 0.2215, 0.6724], ["O", 0.0202, 0.2444, 0.6681], ["O", 0.5323, 0.532, 0.4141], ["O", 0.1876, 0.9505, 0.4364], ["O", 0.582, 0.8755, 0.4494], ["Ga", 0.0321, 0.9251, 0.698], ["H", 0.0416, 0.9784, 0.2694], ["H", 0.5042, 0.8615, 0.2451], ["H", 0.7921, 0.2715, 0.2677], ["H", 0.7451, 0.8331, 0.2276], ["H", 0.8018, 0.4405, 0.8621], ["H", 0.3673, 0.1422, 0.9143], ["H", 0.468, 0.9127, 0.8994], ["H", 0.0243, 0.7499, 0.8878]]}, "structure_after_r2scan": {"lattice_angstrom": [[12.271, 0.0, 0.0], [-6.135, 10.627, 0.0], [0.0, 0.0, 24.645]], "sites_fractional": [["Mo", 0.2272, 0.6571, 0.0735], ["Te", 0.8972, 0.3308, 0.0019], ["Te", 0.8972, 0.3274, 0.1472], ["Mo", 0.3957, 0.9957, 0.0729], ["Te", 0.0617, 0.6595, 0.0015], ["Te", 0.0658, 0.6622, 0.1487], ["Mo", 0.2268, 0.1587, 0.0738], ["Te", 0.8954, 0.826, 0.0026], ["Te", 0.8962, 0.8267, 0.1471], ["Mo", 0.391, 0.4931, 0.072], ["Te", 0.0611, 0.1593, 0.0005], ["Te", 0.0628, 0.1606, 0.1478], ["Mo", 0.565, 0.83, 0.0744], ["Te", 0.2256, 0.4917, 0.9989], ["Te", 0.2287, 0.4931, 0.1473], ["Mo", 0.5639, 0.3297, 0.0741], ["Te", 0.2275, 0.9928, 0.0006], ["Te", 0.2317, 0.9953, 0.1473], ["Mo", 0.729, 0.6567, 0.0752], ["Te", 0.3948, 0.3264, 0.001], ["Te", 0.3939, 0.329, 0.1455], ["Mo", 0.8954, 0.9953, 0.0746], ["Te", 0.564, 0.6621, 0.0026], ["Te", 0.558, 0.6568, 0.1457], ["Mo", 0.7283, 0.1627, 0.0735], ["Te", 0.3959, 0.8262, 0.0017], ["Te", 0.394, 0.8267, 0.1454], ["Mo", 0.8974, 0.4967, 0.0764], ["Te", 0.5636, 0.1634, 0.0002], ["Te", 0.5604, 0.1617, 0.1465], ["Mo", 0.0649, 0.8273, 0.0747], ["Te", 0.7337, 0.494, 0.0019], ["Te", 0.7277, 0.4917, 0.15], ["Mo", 0.064, 0.327, 0.0739], ["Te", 0.7303, 0.9961, 0.0008], ["Te", 0.7296, 0.9999, 0.1463], ["O", 0.7752, 0.0013, 0.7645], ["O", 0.1917, 0.603, 0.2922], ["O", 0.5025, 0.2403, 0.5514], ["Y", 0.9487, 0.0184, 0.8041], ["Y", 0.5096, 0.1053, 0.82], ["O", 0.8248, 0.2769, 0.7128], ["O", 0.4975, 0.2978, 0.2445], ["Ga", 0.7534, 0.7341, 0.622], ["O", 0.3632, 0.2179, 0.6485], ["Ga", 0.7279, 0.0972, 0.7245], ["O", 0.1033, 0.0766, 0.7396], ["O", 0.7524, 0.8736, 0.5902], ["O", 0.3571, 0.7867, 0.4046], ["O", 0.9858, 0.2668, 0.4167], ["O", 0.0854, 0.4336, 0.5439], ["O", 0.3091, 0.4686, 0.6574], ["Y", 0.6701, 0.674, 0.8777], ["Y", 0.5273, 0.0144, 0.416], ["Y", 0.9836, 0.642, 0.6679], ["Y", 0.6897, 0.7791, 0.7596], ["O", 0.0981, 0.5297, 0.6828], ["O", 0.4177, 0.6188, 0.4956], ["O", 0.95, 0.5406, 0.5845], ["Ga", 0.334, 0.2277, 0.5724], ["Y", 0.5757, 0.8557, 0.634], ["O", 0.5926, 0.2273, 0.6474], ["O", 0.3548, 0.3566, 0.8496], ["Ga", 0.8976, 0.8196, 0.4684], ["Ga", 0.4968, 0.3539, 0.8637], ["O", 0.5492, 0.4676, 0.7088], ["Ga", 0.8378, 0.8929, 0.3536], ["Y", 0.0645, 0.9021, 0.5754], ["Y", 0.0873, 0.7347, 0.4281], ["O", 0.7761, 0.4675, 0.6721], ["Ga", 0.2686, 0.5814, 0.6919], ["O", 0.268, 0.4901, 0.3837], ["O", 0.2159, 0.7495, 0.7889], ["O", 0.6641, 0.7782, 0.36], ["O", 0.2141, 0.345, 0.4772], ["Y", 0.7052, 0.5609, 0.374], ["Ga", 0.9114, 0.3168, 0.5349], ["O", 0.8934, 0.41, 0.4803], ["O", 0.4356, 0.6802, 0.3105], ["Y", 0.1236, 0.4672, 0.4463], ["Y", 0.2501, 0.1628, 0.8077], ["O", 0.5589, 0.304, 0.8051], ["O", 0.145, 0.7629, 0.6033], ["O", 0.0272, 0.5389, 0.39], ["O", 0.3992, 0.1656, 0.879], ["Y", 0.2718, 0.4459, 0.5617], ["O", 0.1421, 0.8694, 0.6989], ["O", 0.4369, 0.4121, 0.5643], ["O", 0.3449, 0.5661, 0.757], ["O", 0.0511, 0.3992, 0.7794], ["O", 0.7259, 0.6301, 0.7985], ["O", 0.6862, 0.1246, 0.3614], ["O", 0.71, 0.2124, 0.2556], ["Y", 0.0486, 0.1482, 0.4698], ["Y", 0.4821, 0.6886, 0.4054], ["O", 0.6093, 0.4839, 0.9021], ["Y", 0.7366, 0.9239, 0.5026], ["O", 0.5084, 0.9249, 0.2761], ["O", 0.6805, 0.8375, 0.2512], ["O", 0.9581, 0.6749, 0.8668], ["Y", 0.5734, 0.1052, 0.5636], ["O", 0.0954, 0.9506, 0.2844], ["Y", 0.8439, 0.5557, 0.5173], ["O", 0.2146, 0.5668, 0.8569], ["O", 0.4267, 0.9644, 0.6247], ["O", 0.7209, 0.0414, 0.6541], ["O", 0.9524, 0.6103, 0.2824], ["O", 0.1484, 0.8155, 0.3439], ["O", 0.1502, 0.1709, 0.3869], ["O", 0.8798, 0.6757, 0.4238], ["Ga", 0.0032, 0.3595, 0.7099], ["Y", 0.5583, 0.2245, 0.31], ["O", 0.5723, 0.9184, 0.5522], ["O", 0.7832, 0.2622, 0.5845], ["O", 0.461, 0.9219, 0.8589], ["O", 0.0978, 0.1857, 0.8397], ["Y", 0.3892, 0.7852, 0.5036], ["O", 0.9612, 0.967, 0.521], ["O", 0.1876, 0.2447, 0.5809], ["O", 0.9502, 0.3486, 0.3138], ["O", 0.8893, 0.8445, 0.7446], ["O", 0.1681, 0.6597, 0.4887], ["O", 0.8386, 0.842, 0.8489], ["Ga", 0.5915, 0.6957, 0.2944], ["O", 0.5733, 0.0772, 0.7429], ["Y", 0.7151, 0.0479, 0.2882], ["O", 0.4125, 0.9814, 0.4957], ["O", 0.638, 0.1917, 0.4666], ["Y", 0.9023, 0.0828, 0.6102], ["O", 0.7257, 0.7445, 0.4866], ["O", 0.9401, 0.634, 0.7571], ["Ga", 0.9173, 0.7539, 0.8069], ["Y", 0.2055, 0.3939, 0.8231], ["Ga", 0.7653, 0.3174, 0.6513], ["O", 0.8981, 0.9466, 0.4225], ["Y", 0.3713, 0.7212, 0.8197], ["Y", 0.7226, 0.4687, 0.7625], ["O", 0.8551, 0.7653, 0.3218], ["O", 0.3926, 0.2066, 0.4502], ["O", 0.3937, 0.2614, 0.3416], ["Ga", 0.1151, 0.606, 0.5609], ["Y", 0.3358, 0.3484, 0.409], ["Y", 0.5678, 0.5619, 0.5064], ["O", 0.2926, 0.6712, 0.5817], ["Ga", 0.2847, 0.5279, 0.3093], ["O", 0.9883, 0.7583, 0.5112], ["O", 0.6974, 0.3806, 0.3607], ["O", 0.3735, 0.7537, 0.6832], ["O", 0.8302, 0.4242, 0.8273], ["O", 0.8924, 0.1522, 0.5253], ["O", 0.409, 0.0305, 0.3484], ["O", 0.3381, 0.0433, 0.7718], ["Y", 0.2366, 0.0491, 0.3575], ["O", 0.5549, 0.7218, 0.8285], ["Y", 0.0422, 0.5662, 0.8168], ["Ga", 0.0024, 0.7706, 0.3031], ["O", 0.8862, 0.0453, 0.3164], ["O", 0.0852, 0.9079, 0.8155], ["O", 0.9153, 0.7708, 0.6391], ["Ga", 0.5566, 0.2824, 0.4791], ["O", 0.0339, 0.0214, 0.6379], ["Ga", 0.4033, 0.4653, 0.7212], ["O", 0.6384, 0.732, 0.6741], ["Ga", 0.1903, 0.879, 0.7721], ["O", 0.6592, 0.4525, 0.4756], ["Ga", 0.3076, 0.0456, 0.4834], ["Y", 0.3221, 0.809, 0.3221], ["Ga", 0.2983, 0.8, 0.6292], ["Ga", 0.0224, 0.5246, 0.3139], ["O", 0.5689, 0.5375, 0.2983], ["O", 0.698, 0.5857, 0.5807], ["O", 0.244, 0.0617, 0.5475], ["O", 0.2759, 0.3815, 0.2856], ["Y", 0.8222, 0.3162, 0.3987], ["Y", 0.4246, 0.0889, 0.6874], ["Y", 0.5701, 0.4012, 0.6292], ["Y", 0.0424, 0.2361, 0.3369], ["Ga", 0.4276, 0.3737, 0.2827], ["O", 0.2759, 0.3167, 0.7488], ["Y", 0.1802, 0.2204, 0.6724], ["O", 0.0128, 0.2446, 0.6663], ["O", 0.5231, 0.5275, 0.4159], ["O", 0.1815, 0.9498, 0.4361], ["O", 0.5788, 0.8774, 0.4474], ["Ga", 0.0232, 0.9239, 0.6983], ["H", 0.0466, 0.9791, 0.2644], ["H", 0.5054, 0.8628, 0.251], ["H", 0.7923, 0.2835, 0.265], ["H", 0.7571, 0.8413, 0.2386], ["H", 0.7968, 0.4332, 0.8615], ["H", 0.3576, 0.1328, 0.9133], ["H", 0.4686, 0.9147, 0.8975], ["H", 0.0153, 0.7473, 0.888]]}, "definitions": "The barrier for holes is the channel's valence edge less the insulator's, and that for electrons is the insulator's conduction edge less the channel's. By our own rule, the glass's valence edge passes over one filled level for every 20 anions, which in oxides usually puts it 0.2 to 0.7 eV under the highest, and with nitrogen can put it further. Its conduction edge passes over up to as many empty levels that are spread over fewer than ten atoms.", "run_times": ["r²SCAN and HSE06 on the channel in our DFT code, 2 runs (3 to 12 atoms): 17 to 235 s each on 16 vCPUs (AMD EPYC, Intel Xeon).", "melt, quench and vibrations of the glass with PET-MAD, 6 runs (105 atoms): 2,072 to 2,583 s each on 4 vCPUs (AMD EPYC).", "r²SCAN relaxation of the glass in our DFT code, 6 runs (105 atoms): 153 to 570 s each on 16 vCPUs (AMD EPYC, Intel Xeon).", "levels of the glass in our DFT code, once with HSE06 and twice with dielectric-dependent PBE0, 6 runs (105 atoms): 259 to 563 s each on 16 vCPUs (AMD EPYC, Intel Xeon).", "melt and quench of the film with PET-MAD, 16 runs (157 atoms): 2,466 to 3,402 s each on 4 vCPUs (AMD EPYC).", "relaxation of the sheet on the film with PET-MAD and D3, 16 runs (193 atoms): 459 to 888 s each on 4 vCPUs (AMD EPYC, Intel Xeon).", "r²SCAN+rVV10 relaxation of the stack in our DFT code, 15 runs (193 atoms): 101 to 223 s each on 16 vCPUs (AMD EPYC, Intel Xeon).", "r²SCAN+rVV10 relaxation of the stack in our DFT code, with no result as it stopped with an error, 2 runs: 400 to 484 s each on 16 vCPUs (AMD EPYC)."]}